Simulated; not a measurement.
{"formula": "PdAu2Sn2", "space_group": "C2/c", "property": "plasma frequency and Fermi velocity", "method": {"name": "r²SCAN", "program": "The DFT code and BoltzTraP2 26.3.1", "known_error": "In our tests on 28 metals, its plasma frequencies missed the measured ones by 13% in the median and were mostly too high, most of all in the magnets Fe and FeSn, at 1.7 and 2.6 times the measured."}, "notes": ["BoltzTraP2 interpolated the bands from 6188 irreducible k-points. The sums over the Fermi surface are at 300 K, without spin–orbit coupling. The plasma frequency is Drude's, unscreened. All electrons are taken to have one mean free path λ, which isn't calculated. Correlations that make electrons heavier are left out."], "structure": {"cell": {"a": 8.973, "b": 6.729, "c": 7.067, "beta": 110.84}, "sites": [["Pd", "4e", 0, 0.2247, 0.25], ["Au", "8f", 0.1117, 0.3821, 0.9495], ["Sn", "8f", 0.1609, 0.0976, 0.6521]], "relaxed_in": "r²SCAN", "starting_structure": "a calculated one from the Alexandria database"}, "values": {"plasma_frequency_eV": 5.44, "rms_fermi_velocity_1e5_m_per_s": 8.69, "resistivity_times_mean_free_path_1e-16_ohm_m2": 15.2, "lowest_plasma_frequency_eV": 4.81, "highest_plasma_frequency_eV": 6.14, "resistivity_times_mean_free_path_along_best_axis_1e-16_ohm_m2": 12.3, "resistivity_times_mean_free_path_along_worst_axis_1e-16_ohm_m2": 18.4}, "ground_state": {"method": "r²SCAN", "program": "dft", "energy_above_hull_meV_per_atom": 89, "magnetic_order": "none"}, "notes_on_the_results": {"notes": ["The plasma frequency is 6.14 eV at 2° from the normal to the bc plane, 5.28 at 2° from c and 4.81 along b, with a root mean square of 5.44. On their own k-mesh, these sums have 0.30 states per eV and atom at the Fermi level.", "The resistivity times λ is 12.3 × 10⁻¹⁶ Ω m² at 2° from the normal to the bc plane, 16.2 at 2° from c and 18.4 along b, with a harmonic mean of 15.2."]}, "run_times": {"this_property": ["r²SCAN single point with band energies, 16 runs (10 atoms, 245 k-points): from 17 s (bands at 115 k-points) to 50 s (bands at 1,031 k-points) on 16 vCPUs, summing to 9.7 min.", "BoltzTraP2, band interpolation and Boltzmann transport, 4 runs (10 atoms): from 7 s (5 bands, 115 irreducible k-points) to 30 s (7 bands, 2,220 irreducible k-points) on 4 vCPUs (Intel Xeon), summing to 58 s.", "BoltzTraP2, band interpolation and Boltzmann transport (10 atoms, 7 bands, 6,188 irreducible k-points): 97 s on 32 vCPUs (AMD EPYC).", "Together these used 3.5 vCPU-hours."]}}